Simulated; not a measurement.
{"formula": "WPt12Cu3", "space_group": "P4/mmm", "property": "optical response and colour of a metal", "method": {"name": "r²SCAN", "program": "dft", "known_error": "In our tests on 21 metals, its reflectance near 633 nm missed the measured one by 4 percentage points in the median, but by 19 to 28 in copper, TiN and AuAl₂, and in an earlier test by 38 in VN."}, "notes": ["The spectrum is that of independent particles, without local fields or spin–orbit coupling. The free electrons' damping isn't calculated, but taken as 0.1 eV. The transitions between bands are smeared by 0.1 eV, and their lifetimes, which would smooth peaks and dips, are left out.", "A reflectance is a flat surface's at normal incidence, and the colour is that of its mirror reflection in daylight. They and ε are means over polarisations. The film is free-standing and has that mean ε, and the sunlight is AM1.5G. The sphere is far smaller than the wavelength, and a value for a range is a mean over photon energy.", "The lowest plasmon is taken as the first energy at which ε₁ rises through zero with an ε₂ under 2, or under 5 if that zero is sharp."], "structure": {"cell": {"a": 3.899, "c": 15.41}, "sites": [["W", "1a", 0, 0, 0], ["Pt", "1c", 0.5, 0.5, 0], ["Pt", "1d", 0.5, 0.5, 0.5], ["Pt", "2h", 0.5, 0.5, 0.2515], ["Pt", "4i", 0, 0.5, 0.1249], ["Pt", "4i", 0, 0.5, 0.376], ["Cu", "1b", 0, 0, 0.5], ["Cu", "2g", 0, 0, 0.2543]], "relaxed_in": "r²SCAN", "starting_structure": "a calculated one from the Alexandria database"}, "values": {"unscreened_plasma_energy_of_free_electrons_eV": 3.6, "least_unscreened_plasma_energy_over_polarisations_eV": 3.04, "polarisation_of_plasmon_and_onset": "across c", "lowest_plasmon_eV": null, "interband_onset_eV": null, "reflectance_percent": {"450 nm": 63, "550 nm": 66, "633 nm": 71, "650 nm": 72}, "permittivity_at_633_nm": {"ε1": -16, "ε2": 25}, "interband_ε2": {"0.5 eV": 159, "0.75 eV": 126, "1 eV": 81, "1.25 eV": 53, "1.5 eV": 44, "2 eV": 24, "3 eV": 17, "5 eV": 5.8}, "plasmonic_quality_−ε1/ε2_at_633_nm": 0.62, "colour_CIELAB": {"L*": 85, "a*": 1, "b*": 3, "C*": 3}, "sunlight_absorbed_by_an_opaque_piece_percent": 28, "daylight_through_a_10_nm_film_percent": 17, "width_of_hyperbolic_range_eV": 0.0, "absorption_of_a_small_sphere_in_water_um2_per_um3": {"400 to 700 nm": 12, "700 to 1350 nm": 2.5}, "mean_interband_ε2_from_800_to_2500_nm": 88}, "ground_state": {"method": "r²SCAN", "program": "dft", "energy_above_hull_meV_per_atom": 29, "magnetic_order": "none"}, "notes_on_the_results": {"notes": ["The free electrons' plasma energy is 3.60 eV (3.8 across c and 3.0 along c). The plasmon is given for light polarised across c, where the crystal conducts best. That polarisation's ε₁ first rises through zero at 7.03 eV, but with an ε₂ of 4.1 that is too damped to count as a plasmon. With such a loss a zero counts only if its width is under a fifth of its energy, and this one's width is 5.34 eV. That polarisation has no plasmon up to 24 eV.", "For light polarised across c, the ε₂ of the transitions between bands is already over 1 at 0.3 eV, the lowest energy that is looked at, so no onset is given.", "The absorption of a small sphere of it in water has no strong, clear peak between 0.5 and 5 eV, but rises to 92 μm² per μm³ by 5 eV. The sphere's plasmon needs ε₁ near −3.5 and a small ε₂.", "From 0.43 eV to 0.61 eV, ε₁ is negative for one polarisation and positive for another. But to count as hyperbolic it has to be larger in size than ε₂ in both, and no such range is 0.05 eV wide. Within that stretch it comes nearest at 0.54 eV, where ε is −22 + 163i across c and 4.6 + 157i along c."]}, "run_times": {"this_property": ["r²SCAN single point with independent-particle optics (16 atoms, 256 k-points, 128-point k-mesh for the optics, 283 bands, k·p interpolation between the k-points): 6.8 min on 4 vCPUs (Intel Xeon)."]}}